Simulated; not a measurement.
{"property": "capture of carriers at a defect's level", "host": "monoclinic HfO₂", "formula": "HfO2", "space_group": "P2_1/c", "defect": "Ti on a site of Hf", "symbol": "Ti_Hf", "level": "(0/-1)", "series": ["Capture at the levels of Ti_Hf in monoclinic HfO₂", "Capture at the (0/-1) level of Ti_Hf in monoclinic HfO₂, alone and with a neighbouring defect", "Capture at the (0/-1) level of defects on a site of Hf in monoclinic HfO₂", "Capture at the (0/-1) level of Ti on a cation's site, in several hosts"], "method": "Every value is calculated by DFT, and not measured, in our plane-wave PAW DFT code. Each is under its method's name: the screened hybrid HSE06; DD-r²SCAN, which is r²SCAN with a share of 1/ε∞ = 0.22 of unscreened exact exchange; the middle-range hybrid HISS; or plain r²SCAN, whose gap is too narrow. The cell has 144 sites, on r²SCAN's lattice, with one mean-value k-point and smooth cutoffs centred on 510 eV (HSE06 and HISS) and 540 eV (DD-r²SCAN and r²SCAN). Each charge's start came from a search of many sites, shapes and spins in r²SCAN and HSE06, on an earlier build. HSE06 relaxed those starts. To find two states that a downhill path joins, one charge's structure is then given the other charge and relaxed. Each method relaxed both states at those spins, and followed each along the line through the minima, with closed shells kept unpolarised. Lower electronic states were searched for at both minima's structures, and not at the other points. The points take a looser SCF tolerance than the default, which moved a test's energy by under 0.2 meV. Where the carrier leaves its orbital on the defect, the difference of the two curves is extended as a straight line. Levels have Kumagai and Oba's correction (Phys. Rev. B 89, 195205), and count from that method's own band edges. The ions beyond the cell are added, as a second vibration that a point charge displaces, to the relaxation energies, Huang–Rhys factors, light, barriers and cross-sections. Cross-sections follow Alkauskas, Yan and Van de Walle (Phys. Rev. B 90, 075202), on each method's anharmonic curves. All take HSE06's electron–phonon coupling with the bands within 26 meV of the edge, uncorrected for the cell's charge, and a point charge's Sommerfeld factor at HSE06's harmonic mean mass. That analysis is by our own code. There is no spin–orbit coupling, dispersion term, vibrational entropy or narrowing of the gap by vibrations.", "lab_check": {"result": "This kind missed most of the marks that were set before it was compared with measurements. Only its levels passed. The figures are HSE06's, mostly for Si, Ge and GaN, and no gate oxide or silicon nitride was checked.", "levels": "Passed in HSE06 and DD-r²SCAN, and missed in the other two. 55 of 57 were found, and missed by 0.13 eV on average (10% of the gap), and by up to 0.67. DD-r²SCAN's missed by 0.13, HISS's by 0.18 and r²SCAN's by 0.28. Differences within a host missed by 0.14 eV, which is 90% of their mean size, though those over 0.2 eV had the right sign in 93% of pairs. The only three in oxides (Ga₂O₃ and ZnO) were all about 0.4 eV too shallow (34 to 71% of their depth). HSE06's gaps of GaN and AlN are 8% too narrow, and the other hybrids' 5 to 16% too wide. Oxides' gaps may be further off.", "relaxation_energies": "Missed. 20 were too large by 0.17 eV on average (53% of the measured mean), as an offset and not a factor, and the other hybrids' were larger still. In GaN about 0.07 eV of that comes from how the measured ones are defined. Changes within a host were good to 28%, and those over 0.1 eV had the right sign in 96% of pairs. Ten phonon energies were 37% too low, largely as they leave out the ions beyond the cell.", "light": "Missed. All 16 energies were too low, by 0.45 eV on average (17%; DD-r²SCAN's missed by 12% and HISS's by 11%) and by up to 1.3 in ZnO, though changes over 0.2 eV within a host all had the right sign. Ten widths in GaN were within 11% on average, but their order was unreliable.", "cross_sections": "Missed badly. 30 of 44 got a value. The 16 that release under three times their relaxation energy were off by a median factor of 10, and by up to 10⁵. The other 14 were off by a median factor of about 6,000, and by up to 10¹⁰ or more, nearly all too low, as were all 7 at attractive centres.", "barriers": "Missed. The cross-sections' own had a value for only 11, which missed by 0.02 eV on average, or as much as their size. Of the 16 classical barriers on the curves, 8 were under 0.1 eV, and the rest were 0.12 to 2.3 eV. So a high barrier or a small cross-section here doesn't show that the real capture is slow."}, "known_error": "A random sample, of 69 levels of 25 defects, was repeated in HSE06 in a cell about twice as large, at one k-point. In gaps over 2 eV the levels moved by 0.3% of the gap on average, the relaxation energies by 1.5% of their mean and the barriers by 5% of theirs. In narrower gaps those were 1.3%, 7% and 27%, the last mostly in a few cases. Cross-sections typically moved under twofold, but at worst by over 10⁵ (in Ge). By the later, fuller set of those repeats, about one in nine distances between the minima, and one in seven Huang–Rhys factors, moved by 10% or more. Searching 26 crossings in all coordinates changed their barriers by about 20% of their mean, and lowered 5 by over 0.1 eV. In a small cell, VASP's HSE06 repeated 172 sums of the two relaxation energies to 0.3% of their mean in the wider gaps, and to 0.5% in the narrower. In one more it ended in another electronic state, and was 55% higher. A barrier that rests on an extended curve is rough. Searching 61 defects again, with three times the random moves, found a lower state at 7 of their 183 stable charges (4%).", "definitions": "Q is the mass-weighted distance along the straight line from the higher charge's minimum (x = 0) to the lower's (x = 1). A charge's relaxation energy is its energy at the other's structure above its own minimum. Its phonon energy is from the cell's curvature along Q about that minimum, and its Huang–Rhys factor counts the phonons in its relaxation. A barrier on the curves is the least classical energy at which the two states meet, with the carrier at its band's edge. Tunnelling or a crossing off the line can make a real activation energy far lower, and a repulsive centre's field adds to it. Marcus's is (released − λ)²/4λ, for the mean relaxation energy λ, where the two are within twofold. A capture is inverted if it releases more than the final charge's relaxation energy. Light's energies are vertical ones, between the level and that band's edge. They're given where they lie in the gap and both charges keep the carrier on the defect, and don't show that it glows. A width is at half height, for a Gaussian. It takes one vibration along the line for all those in the cell, and so is narrower than they would give wherever soft and stiff ones both take part. A cross-section is for direct capture by many phonons alone, into one final structure, and is the coefficient over √(3kT/m), with the density-of-states mass. It leaves out capture through excited or hydrogen-like states, other vibrations, Auger capture and light, so a real one can be far larger. The carrier is taken to be in its band, though many oxides trap holes by themselves. A host's atom between the sites, with an empty site beside it, has sometimes just swung aside by about 1 Å, with its bonds whole. A small v is a vacancy.", "notes_with_values_in_HSE06_unless_they_name_another_method": ["In this host HSE06 traps a hole with no defect, about 0.11 eV from its band's edge. So a defect binds one only by as much as its level is deeper than that."], "band_gap_eV": {"HSE06": 5.72, "DD-r²SCAN": 6.58, "HISS": 6.58, "r²SCAN": 4.59}, "level_above_valence_band_eV": {"HSE06": 3.74, "DD-r²SCAN": 4.05, "HISS": 3.91, "r²SCAN": 3.31}, "distance_between_the_minima_u½Å": {"HSE06": 1.57, "DD-r²SCAN": 1.6, "HISS": 1.58, "r²SCAN": 1.51}, "longest_move_of_an_atom_Å": {"HSE06": 0.12, "DD-r²SCAN": 0.13, "HISS": 0.13, "r²SCAN": 0.13}, "part_of_each_relaxation_energy_from_ions_beyond_the_cell_eV": 0.28, "states": [{"charge": 0, "net_spin_μB": 0, "structure_in_HSE06": "One Ti lies on a 7-fold site of Hf, with 7 O at 1.86 to 2.32 Å.", "relaxation_energy_eV": {"HSE06": 1.01, "DD-r²SCAN": 1.05, "HISS": 1.11, "r²SCAN": 0.9}, "phonon_energy_meV": {"HSE06": 52, "DD-r²SCAN": 53, "HISS": 55, "r²SCAN": 50}, "Huang_Rhys_factor": {"HSE06": 17.0, "DD-r²SCAN": 18.0, "HISS": 18.0, "r²SCAN": 16.0}}, {"charge": -1, "net_spin_μB": 1, "structure_in_HSE06": "One Ti lies on a 7-fold site of Hf, with 7 O at 2.02 to 2.32 Å.", "relaxation_energy_eV": {"HSE06": 1.04, "DD-r²SCAN": 1.08, "HISS": 1.15, "r²SCAN": 0.9}, "phonon_energy_meV": {"HSE06": 50, "DD-r²SCAN": 50, "HISS": 52, "r²SCAN": 47}, "Huang_Rhys_factor": {"HSE06": 19.0, "DD-r²SCAN": 19.0, "HISS": 20.0, "r²SCAN": 16.0}}], "electron_capture": {"reaction": "Ti_Hf(0) + e⁻ → Ti_Hf(-1)", "centre": "neutral", "energy_released_eV": {"HSE06": 1.98, "DD-r²SCAN": 2.53, "HISS": 2.66, "r²SCAN": 1.27}, "barrier_rests_on_an_extended_curve_in": "r²SCAN", "barrier_on_the_curves_eV": {"HSE06": 0.21, "DD-r²SCAN": 0.48, "HISS": 0.49, "r²SCAN": 0.04}, "Marcus's_barrier_eV": {"HSE06": 0.22, "DD-r²SCAN": 0.5, "HISS": 0.52, "r²SCAN": 0.04}, "emitted_light_eV": {"HSE06": 0.94, "DD-r²SCAN": 1.45, "HISS": 1.51, "r²SCAN": 0.37}, "its_width_at_0_K_eV": {"HSE06": 0.59, "DD-r²SCAN": 0.61, "HISS": 0.64}, "absorbed_light_that_frees_the_carrier_eV": {"HSE06": 2.99, "DD-r²SCAN": 3.58, "HISS": 3.77, "r²SCAN": 2.17}, "direct_multiphonon_cross_section_at_300_K_cm²": {"HSE06": 2.1e-16, "DD-r²SCAN": 1.4e-18, "HISS": 1.3e-18, "r²SCAN": 6.9e-15}, "its_range_among_the_hybrids_in_decades": 2.2, "in_HSE06": {"coupling_eV_per_u½Å": 0.051, "coupling_taken_at": "Ti_Hf(-1)", "Sommerfeld_factor_at_300_K": 1.0, "coefficient_at_300_K_cm³_per_s": 2e-09, "cross_section_cm²": {"150 K": 1.7e-16, "450 K": 3.5e-16}, "its_activation_energy_near_300_K_eV": 0.02}}, "hole_capture": {"reaction": "Ti_Hf(-1) + h⁺ → Ti_Hf(0)", "centre": "attractive", "energy_released_eV": {"HSE06": 3.74, "DD-r²SCAN": 4.05, "HISS": 3.91, "r²SCAN": 3.31}, "barrier_on_the_curves_eV": {"HSE06": 2.25, "DD-r²SCAN": "over 2.5", "HISS": 2.16, "r²SCAN": 1.92}, "Marcus's_barrier_eV": {"HSE06": 1.8, "DD-r²SCAN": 2.08, "HISS": 1.71, "r²SCAN": 1.61}, "emitted_light_eV": {"HSE06": 2.73, "DD-r²SCAN": 3.0, "HISS": 2.8, "r²SCAN": 2.41}, "its_width_at_0_K_eV": {"HSE06": 0.56, "DD-r²SCAN": 0.57, "HISS": 0.59, "r²SCAN": 0.53}, "absorbed_light_that_frees_the_carrier_eV": {"HSE06": 4.78, "DD-r²SCAN": 5.13, "HISS": 5.06, "r²SCAN": 4.21}, "doubts_on_the_cross_section": "In HSE06 the capture releases over three times its relaxation energy, where one vibration gives far too little, and other routes usually take over. An attractive centre often captures much faster through its hydrogen-like states.", "direct_multiphonon_cross_section_at_300_K_cm²": {"HSE06": "under 1e-24", "DD-r²SCAN": "under 1e-24", "HISS": "under 1e-24", "r²SCAN": "under 1e-24"}, "in_HSE06": {"coupling_eV_per_u½Å": 0.0094, "coupling_taken_at": "Ti_Hf(0)", "Sommerfeld_factor_at_300_K": 15.0}}, "agreement_between_methods": {"the_level_lies": {"in the gap's upper half": "HSE06, DD-r²SCAN, HISS and r²SCAN"}, "the_lower_barrier_on_the_curves_is": {"the electron's": "HSE06, DD-r²SCAN, HISS and r²SCAN"}, "the_electron's_capture_is": {"inverted": "HSE06, DD-r²SCAN, HISS and r²SCAN"}, "the_hole's_capture_is": {"inverted": "HSE06, DD-r²SCAN, HISS and r²SCAN"}, "range_of_λ_among_the_hybrids_as_percent_of_its_mean": 10}, "atoms_in_HSE06": {"orbital_that_takes_the_carrier": "By Löwdin's projections at x = 0.5 and one k-point, which can make like atoms differ, it has 85% on Ti1 (mostly d), and 0% on the half of the atoms that is furthest from the defect.", "bonds_and_near_distances_that_change_most_Å_from_0_to_-1": ["O1–Ti1 1.861 → 2.016", "O2–Ti1 1.903 → 2.037", "O1–Hf2 2.124 → 2.031", "O2–Hf3 2.092 → 2.006", "Hf1–O1 2.183 → 2.099", "Hf4–O5 2.290 → 2.209"], "columns": "atom | place at x = 0, in Å from the defect's middle | move to x = 1, in Å | moments at x = 0 and 1, in μB | Bader charges likewise", "nearest_atoms": ["Ti1 | 0.00 0.00 0.00 | 0.07 -0.03 -0.03 | 0.00 0.88 | 2.43 2.10", "O1 | -1.04 1.37 0.71 | -0.03 0.07 0.04 | 0.00 0.01 | -1.28 -1.34", "O2 | -1.54 -1.10 -0.24 | -0.08 -0.05 -0.03 | 0.00 0.02 | -1.29 -1.34", "O3 | -0.63 0.59 -1.80 | 0.01 0.00 -0.06 | 0.00 0.00 | -1.31 -1.34", "O4 | 1.60 1.03 -0.91 | 0.09 0.05 -0.07 | 0.00 0.01 | -1.38 -1.40", "O5 | 0.72 -1.44 1.37 | 0.02 -0.07 0.07 | 0.00 0.01 | -1.38 -1.40", "O6 | 1.23 1.02 1.66 | 0.02 0.00 0.00 | 0.00 0.01 | -1.38 -1.40", "O7 | 1.18 -1.60 -1.20 | 0.01 -0.01 0.00 | 0.00 0.01 | -1.39 -1.40", "Hf1 | -0.31 2.10 2.63 | -0.02 -0.01 -0.03 | 0.00 0.01 | 2.77 2.76", "Hf2 | -2.79 2.54 0.45 | 0.03 -0.01 0.02 | 0.00 0.00 | 2.77 2.76", "Hf3 | -2.78 -2.63 0.46 | 0.00 0.01 -0.01 | 0.00 0.01 | 2.77 2.75", "Hf4 | -0.33 -3.05 2.62 | 0.01 0.00 0.00 | 0.00 0.00 | 2.77 2.77"]}, "curves_in_HSE06": {"columns": "x | Q in u½Å | the cell's energy in eV above its own minimum, of Ti_Hf(0) | of Ti_Hf(-1). Brackets mark a point that the curve leaves out, as one charge's electrons are changing their state there or before it, and a dash one that wasn't obtained.", "points": ["-1.63 | -2.56 | 2.628 | –", "-1.24 | -1.93 | 1.423 | –", "-0.84 | -1.31 | 0.620 | (2.667)", "-0.43 | -0.67 | 0.153 | 1.589", "0.00 | 0.00 | 0.000 | 0.758", "0.25 | 0.39 | 0.049 | 0.420", "0.50 | 0.78 | 0.190 | 0.184", "0.75 | 1.17 | 0.417 | 0.046", "1.00 | 1.57 | 0.726 | 0.000", "1.44 | 2.25 | 1.452 | 0.136", "1.92 | 3.01 | 2.510 | 0.595", "2.42 | 3.78 | 3.872 | 1.398", "2.94 | 4.60 | 5.598 | 2.601"]}, "repeats": {"HSE06_in_96_sites_at_one_k_point": {"level_above_valence_band_eV": 3.73, "distance_u½Å": 1.61, "relaxation_energies_eV": [1.01, 1.05], "barriers_eV": {"electron": 0.21, "hole": 2.26}, "sum_of_that_cell's_own_two_relaxation_energies_at_those_structures_eV": {"HSE06 in our DFT code": 1.406, "HSE06 in VASP 6.6.1, at 600 eV": 1.406, "the RPA on HSE06's orbitals, in our DFT code, for which one k-point is rough, above all in a narrow gap": 1.366}}, "HSE06_in_288_sites_at_one_k_point": {"level_above_valence_band_eV": 3.74, "distance_u½Å": 1.64, "relaxation_energies_eV": [1.01, 1.04], "barriers_eV": {"electron": 0.21, "hole": 2.27}, "cross_sections_at_300_K_cm²": {"electron": 3.2e-15, "hole": "under 1e-24"}}}, "host_crystal": {"primitive_cell_Å": ["5.1136 0.0000 -0.0068", "0.0000 5.1816 0.0000", "-0.8647 0.0000 5.2237"], "supercell_matrix": [[-1, 2, -1], [1, 2, 1], [2, -1, -1]], "nearest_image_Å": 12.4, "means_over_directions_in_r²SCAN": {"optical_permittivity": 4.55, "static_permittivity": 17.6, "mean_longitudinal_optical_phonon_meV": 83}, "masses_of_one_band_and_valley_in_HSE06": {"electron": {"density_of_states": 1.6, "harmonic_mean": 1.3}, "hole": {"density_of_states": 3.1, "harmonic_mean": 2.7}}}, "run_times": ["HSE06 relaxation and search for lower electronic states in our DFT code, 3 runs (144 atoms): 34 to 54 s each on one H200.", "HSE06 in our DFT code: both charges' relaxations, the points of both curves, and the searches for lower electronic states, 3 runs (96 to 288 atoms): 165 to 1,083 s each on one H200.", "HSE06 relaxation of the perfect supercell, and band edges in the primitive cell, in our DFT code, 3 runs (96 to 288 atoms): 12 to 42 s each on one H200.", "HSE06 electron–phonon couplings with the band edges in our DFT code, 2 runs (144 to 288 atoms): 196 to 739 s each on one H200.", "DD-r²SCAN in our DFT code: both charges' relaxations, the points of both curves, and the searches for lower electronic states (144 atoms): 360 s on one H200.", "DD-r²SCAN relaxation of the perfect supercell, and band edges in the primitive cell, in our DFT code (144 atoms): 17 s on one H200.", "HISS in our DFT code: both charges' relaxations, the points of both curves, and the searches for lower electronic states (144 atoms): 379 s on one H200.", "HISS relaxation of the perfect supercell, and band edges in the primitive cell, in our DFT code (144 atoms): 49 s on one H200.", "r²SCAN in our DFT code: both charges' relaxations, the points of both curves, and the searches for lower electronic states (144 atoms): 686 s on 32 vCPUs (AMD EPYC).", "r²SCAN relaxation of the perfect supercell, and band edges in the primitive cell, in our DFT code (144 atoms): 20 s on 32 vCPUs (AMD EPYC).", "two points in the RPA on HSE06's orbitals in our DFT code, in the small cell (96 atoms): 292 s on one H100.", "two points in the RPA on HSE06's orbitals in our DFT code, in the small cell (96 atoms): 462 s on one H200."]}